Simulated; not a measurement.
{"step": "CH3OH* → CH3* + OH*", "face": "Ir(111)", "about": "Part of a network of reactions for the thermal atomic layer deposition of Ir on itself. The slab was cut from the crystal at rev-vdW-DF2's lattice (a = 3.859 Å), and is 11.1 Å thick, with its lowest 67% of atoms held. In rev-vdW-DF2's tests of this slab with Cl, CO and an adatom, a finer k-mesh than the energies' moved an energy of adsorption by up to 0.02 eV (1.0%), a wider cell (where the site was the same) by 0.05 eV (2.3%), and more held layers by 0.06 eV (2.9%), where the percentages are of those energies' mean size.", "method": "Plane-wave PAW DFT in our DFT code. rev-vdW-DF2 made the structures and vibrations, from starts that learned potentials proposed, and r²SCAN+rVV10, optB88-vdW and RPBE are single points on those structures. optB88-vdW is close kin to rev-vdW-DF2, so their agreement shows little, and RPBE has no dispersion, so it binds large fragments too weakly. A star marks what is adsorbed. Each fragment is alone in its cell on a clean face, where a film that grows is crowded and rough. Energies are electronic, with no zero-point energy unless they say so. The slab is Ir96, with its lowest 64 atoms held, in a cell of 1.03 nm² by 27.5 Å, with a dipole correction. Its k-mesh is 2×2 shifted for structures and 3×3 shifted for energies, which are extrapolated from a Gaussian smearing of 0.2 eV. Each energy had a search for lower electronic states. rev-vdW-DF2's also tested for a magnet, and the other methods have spin only where it found one. Wavenumbers are with the slab held still, so by the reduced mass the stretch of a bond to one of its atoms is too low, by up to about half where that atom is much the lighter. Reactants and products are each at their lowest found, and apart, from runs that aren't among those timed here. Free molecules and solids were relaxed in rev-vdW-DF2 too, in cells and meshes of their own, and each method has one cutoff for them and the slab. Atoms count as bonded within 1.22 times the sum of their covalent radii plus 0.1 Å, and hollows of different stacking aren't told apart.", "search": "The learned potential PET-MAD began 18 scans and 40 guesses with the bonds half made, and refined the lowest, which it also tried at 24 other places. DFT tried 1 of the lowest paths, and a lower one may exist. Moves between sites and conformers are taken to be faster than the step. One calculator jumped between all these structures, which is the likely cause of any warning on its trajectory's energy.", "known_errors": ["Against 15 barriers of small molecules on Ru, Rh, Ir and NiAl, derived from measurements (three are those of functionals that match molecular beams, one of them RPBE), the mean absolute error was 0.41 eV (46% of the mean size) in rev-vdW-DF2, 0.50 (55%) in r²SCAN+rVV10, 0.35 (39%) in optB88-vdW and 0.16 (18%) in RPBE. On average rev-vdW-DF2 put the 7 from the gas 0.56 eV (77%) too low, the 5 splittings on the surface 0.29 eV (31%) too low and the 3 recombinations 0.28 eV (22%) too high. In rev-vdW-DF2, 29 differences between them of over 0.2 eV (0.87 on average) were 58% off, and 86% had the right sign. So rev-vdW-DF2 missed our pass mark (0.2 eV and 25%, with differences under 50% off and 85% right in sign). RPBE met it. Trends between faces are barely tested. No measured case had a halogen, a precursor or a large ligand, or was on Mo or a silicide.", "A random 162 steps were searched again on PET-MAD alone, about three times as hard and from another seed. In rev-vdW-DF2 its top was over 0.1 eV lower (about 14% of a typical barrier) in 24, and that much higher in 11. Only 10 of the lower ones were converged saddles that lead to the products, and those were at most 0.5 eV lower.", "As a test of the program alone, VASP made r²SCAN+rVV10 single points on the same structures for 1099 steps of smaller fragments without spin. Its barriers differed from our DFT code's by a mean 0.004 eV (0.6% of their mean size), and by at most 0.03."], "outcome": "The top is a saddle that was converged on DFT's forces, with a negative curvature along its mode. DFT relaxations from its two sides gave the structures before and after it. Those could stop at 0.05 eV/Å, so either may be a shelf and no true minimum.", "top_above_the_reactants_eV": {"rev-vdW-DF2": 2.15, "r²SCAN+rVV10": 2.31, "optB88-vdW": 2.13, "RPBE": 2.28, "range": "0.18 eV, 8% of their mean size (0.18 eV without RPBE)"}, "top_above_the_free_molecule_eV": {"rev-vdW-DF2": 1.44, "r²SCAN+rVV10": 1.41, "optB88-vdW": 1.41, "RPBE": 2.24, "range": "0.83 eV, 51% of their mean size (0.03 eV without RPBE)", "signs": "agree"}, "reaction_energy_eV": {"rev-vdW-DF2": -0.03, "r²SCAN+rVV10": -0.1, "optB88-vdW": -0.03, "RPBE": 0.11, "range": "0.21 eV, of values near zero (0.07 eV without RPBE)", "signs": "differ, but only by RPBE's"}, "rates": {"about": "By transition-state theory, at kT/h over the highest in free energy of the top and the two sides, with no tunnelling, diffusion or count of equivalent paths. Where two fragments meet, a constant is per site, and is to be multiplied by both coverages. The adsorbate's atoms vibrate harmonically on a rigid slab, with imaginary modes and those under 50 cm⁻¹ raised to that, which understates the entropy of what is loosely bound.", "°C": [200, 300, 400], "forward": {"rev-vdW-DF2_zero_point_change_to_the_top_eV": -0.14, "rev-vdW-DF2_prefactor_over_the_top_at_300_°C_per_s": "8.6e+12", "log10_rate_constant_per_s": {"rev-vdW-DF2": [-8.6, -4.7, -2.0], "r²SCAN+rVV10": [-10.3, -6.2, -3.2], "optB88-vdW": [-8.4, -4.6, -1.9], "RPBE": [-9.9, -5.8, -3.0], "range": [1.9, 1.6, 1.3], "range_without_RPBE": [1.9, 1.6, 1.3]}}, "backward": {"rev-vdW-DF2_zero_point_change_to_the_top_eV": -0.04, "rev-vdW-DF2_prefactor_over_the_top_at_300_°C_per_s": "8.6e+12", "log10_rate_constant_per_s": {"rev-vdW-DF2": [-10.0, -5.9, -3.1], "r²SCAN+rVV10": [-12.4, -7.9, -4.8], "optB88-vdW": [-9.7, -5.7, -2.9], "RPBE": [-9.8, -5.8, -3.0], "range": [2.7, 2.2, 1.9], "range_without_RPBE": [2.7, 2.2, 1.9]}}, "from_the_gas": {"about": "Of an ideal gas that is trapped at every collision, and then either leaves or takes this step, on 15 sites a nm².", "collisions_per_site_and_s_at_10_Pa": [14000.0, 13000.0, 12000.0], "log10_chance_per_collision": {"rev-vdW-DF2": [-18.1, -15.4, -13.5], "r²SCAN+rVV10": [-17.8, -15.1, -13.2], "optB88-vdW": [-17.8, -15.1, -13.2], "RPBE": [-26.6, -22.4, -19.4], "range": [8.8, 7.3, 6.2], "range_without_RPBE": [0.3, 0.3, 0.3]}}}, "in_rev-vdW-DF2": {"apart": {"CH3OH*": "O to 1 Ir", "CH3*": "C to 1 Ir", "OH*": "O to 2 Ir"}, "along_the_path": {"before": {"eV_against_the_top_on_the_structures_mesh": -2.14, "parting_C1–O5_Å": 1.45, "bonded": "O to 1 Ir"}, "top": {"eV_against_the_top_on_the_structures_mesh": 0.0, "parting_C1–O5_Å": 2.05, "bonded": "O to 2 Ir"}, "after": {"eV_against_the_top_on_the_structures_mesh": -1.8, "parting_C1–O5_Å": 2.88, "bonded": "C to 2 Ir; H to 1 Ir; O to 2 Ir"}}, "at_the_top": {"bonds_to_the_slab_Å": {"O5–Ir(s)": [2.19, 2.31]}, "own_bonds_Å": {"C1–H2": 1.09, "C1–H3": 1.09, "C1–H4": 1.09, "O5–H6": 0.99}, "bader_charge_e": -0.11, "bader_charges_e": {"C1": 0.02, "H2": 0.06, "H3": 0.09, "H4": 0.09, "O5": -0.9, "H6": 0.53}, "work_function_eV": {"clean": 5.75, "with_it": 4.97}, "d_band_centre_of_the_bonded_atoms_when_clean_eV": -2.13, "largest_move_of_a_slab_atom_Å": 0.14, "wavenumbers_cm-1": "569i 71 110 114 170 191 329 615 719 749 834 1054 1357 1368 2987 3136 3181 3387", "structure_Å": "C1 0.00 0.00 2.84; H2 0.43 0.63 3.62; H3 0.66 -0.77 2.44; H4 -1.05 -0.25 2.93; O5 -0.40 1.75 1.86; H6 0.41 2.26 2.09; Ir(s) -1.21 2.91 0.03; Ir(s) 0.16 0.52 0.13"}}, "notes": ["No barrier was sought between the gas and its adsorbed state."], "run_times": ["a search for a fragment's poses with the learned potential PET-MAD (102 atoms): 256 s on 16 vCPUs (AMD EPYC).", "a search for a step's saddles with the learned potential PET-MAD (102 atoms): 2,213 s on 16 vCPUs (AMD EPYC).", "rev-vdW-DF2 search for a saddle and its ends in our DFT code, with the learned potential PET-MAD choosing the steps (102 atoms): 593 s on 16 vCPUs (AMD EPYC).", "rev-vdW-DF2 relaxation of a slab in our DFT code (96 atoms): 58 s on 16 vCPUs (AMD EPYC).", "rev-vdW-DF2 single point on a slab in our DFT code, with a search for lower electronic states, 3 runs (96 to 102 atoms): 30 to 457 s each on 16 vCPUs (AMD EPYC).", "r²SCAN+rVV10 single point on a slab in our DFT code, with a search for lower electronic states, 2 runs (96 to 102 atoms): 206 to 212 s each on 16 vCPUs (AMD EPYC).", "optB88-vdW single point on a slab in our DFT code, with a search for lower electronic states, 2 runs (96 to 102 atoms): 52 to 64 s each on 16 vCPUs (AMD EPYC).", "RPBE single point on a slab in our DFT code, with a search for lower electronic states, 2 runs (96 to 102 atoms): 39 to 48 s each on 16 vCPUs (AMD EPYC).", "rev-vdW-DF2 force constants of an adsorbate by finite differences in our DFT code (102 atoms): 730 s on 16 vCPUs (AMD EPYC)."]}